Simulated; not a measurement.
{"material": "amorphous Hf₄₈Al₂₈Si₂₄ oxide", "nominal_atomic_percent": {"Al": 9.79, "Hf": 16.78, "O": 65.03, "Si": 8.39}, "how_its_cells_were_made": "The learned potential PET-MAD-S 1.6 cooled 6 melts of about 102 atoms (starting temperature 4000 to 4500 K) at 88 to 99 K/ps, with its pressure corrected to DFT's, to 45% of their starting temperature, and then to 300 K in a few ps. VASP, in r²SCAN+rVV10 without spin, then relaxed each glass's atoms and volume at 0 K. Springs kept the hot anions from pairing. So fast a quench leaves more disorder than a real glass has, and the composition may really crystallise or unmix.", "cell": "Number 3 of 6. One cell's values scatter about the glass's.", "atoms_in_the_cell": {"Al": 10, "Hf": 17, "O": 65, "Si": 8}, "structure": {"method": "A learned potential's quench, last relaxed in r²SCAN+rVV10 by our DFT code.", "cubic_cell_side_angstrom": 10.623, "positions_angstrom": {"Al": [[4.42, 3.83, 9.63], [0.12, 6.51, 7.61], [10.37, 0.26, 0.54], [3.23, 6.5, 1.04], [9.06, 8.26, 10.06], [0.62, 9.61, 8.44], [6.75, 3.76, 2.49], [9.34, 5.29, 3.97], [10.21, 7.85, 5.24], [1.25, 6.93, 9.69]], "Hf": [[0.88, 2.89, 5.39], [8.13, 2.99, 5.12], [2.12, 5.84, 4.45], [8.34, 8.51, 2.75], [1.01, 3.34, 9.17], [6.47, 6.68, 0.81], [5.19, 9.65, 1.03], [4.74, 8.4, 3.72], [5.72, 2.09, 7.13], [2.56, 0.86, 0.21], [7.88, 4.26, 8.85], [4.94, 1.38, 3.43], [10.23, 0.39, 3.6], [6.26, 9.66, 8.54], [3.04, 3.67, 2.06], [6.96, 1.4, 10.58], [9.47, 3.13, 1.16]], "O": [[6.99, 9.38, 6.68], [7.65, 5.12, 4.89], [4.1, 5.05, 0.29], [9.16, 7.15, 4.0], [4.23, 8.7, 7.93], [1.09, 4.02, 1.1], [0.39, 5.7, 3.18], [9.54, 5.24, 1.1], [7.82, 8.14, 8.78], [6.0, 3.02, 9.46], [3.25, 7.45, 4.55], [2.08, 3.65, 3.91], [9.58, 3.56, 9.59], [5.44, 7.88, 9.87], [0.66, 6.59, 5.8], [8.31, 7.65, 0.91], [1.08, 2.71, 7.33], [6.91, 9.91, 10.48], [5.79, 10.19, 4.49], [4.75, 2.02, 5.37], [9.36, 7.9, 6.75], [6.93, 0.9, 8.54], [8.75, 3.83, 3.08], [6.78, 6.65, 6.92], [8.98, 5.72, 7.77], [4.95, 3.36, 2.56], [8.42, 9.95, 4.37], [1.39, 0.9, 4.7], [4.65, 0.43, 7.65], [4.18, 6.12, 8.01], [5.11, 5.18, 5.67], [2.6, 4.85, 6.15], [6.46, 8.59, 2.3], [0.69, 1.62, 10.22], [0.27, 10.33, 6.89], [3.12, 1.67, 2.0], [4.11, 10.06, 2.72], [1.22, 7.96, 8.14], [2.21, 10.43, 8.71], [7.45, 3.2, 0.93], [9.57, 9.84, 2.0], [6.25, 7.35, 4.51], [1.18, 5.37, 8.7], [10.04, 4.24, 5.29], [9.73, 1.78, 4.94], [10.48, 1.69, 2.21], [4.34, 3.67, 7.77], [7.32, 3.48, 7.05], [6.86, 2.39, 3.69], [2.97, 5.65, 2.59], [5.97, 0.84, 1.65], [6.94, 5.61, 9.85], [2.95, 2.88, 9.99], [2.8, 9.87, 6.15], [1.35, 6.62, 0.86], [7.29, 1.22, 5.93], [4.29, 10.61, 10.21], [1.36, 10.19, 0.96], [6.62, 5.5, 2.27], [8.87, 1.26, 0.32], [0.53, 9.21, 4.59], [4.44, 7.63, 1.67], [2.98, 7.36, 10.0], [10.13, 7.04, 9.53], [10.04, 9.71, 9.75]], "Si": [[4.02, 4.98, 6.85], [0.42, 5.47, 1.55], [7.14, 10.32, 5.39], [1.3, 10.22, 5.68], [6.46, 6.06, 5.43], [8.16, 7.15, 7.54], [3.38, 10.09, 7.65], [4.19, 7.43, 8.94]]}}, "density": {"method": "The volume that VASP's r²SCAN+rVV10 gave after the learned potential's quench.", "known_error": "It was 4% from the measured density (root mean square) in 45 oxide glasses and dense films.", "g_per_cm3": 6.33}, "thermal_conductivity": {"method": "Calculated by the harmonic theory of Allen and Feldman, in r²SCAN+rVV10 without spin, by our plane-wave PAW DFT code. That relaxed the cell's atoms again at its volume, to 0.003 eV/Å, and found its force constants by perturbation theory, at 500 eV and Γ. They were interpolated to 4×4×4 wavevectors, with the long-ranged forces of the Born charges. A mode's diffusivity sums its couplings to the others by the heat flux, and we gave that sum's delta function a Gaussian's standard deviation of 1.3 meV, which is four spacings of the lower half of the modes. The modes have Bose–Einstein statistics, and the structure is frozen at every temperature. Anharmonicity, the long free paths of sound waves, any electrons' heat and a film's interfaces are left out.", "known_error": "It usually reads low, and it failed its check on films. For about 55 bulk oxide glasses at room temperature, it gave a median 0.8 of the measured value, and 0.65 to 1.1 for eight in ten. About a quarter of those were measured as diffusivities, which we multiplied by our own heat capacities. For 19 oxide and nitride films the median was 0.8 too, but that range was 0.5 to 1.6, and it predicted the changes between one laboratory's films no better than assuming none. In–Zn and In–Ga–Zn oxides read 0.45 to 0.75, and no oxide of Hf or Zr could be checked. Other temperatures are nearly unchecked, and the cold values can be much lower still, as Si₃N₄'s was at 100 K.", "cautions": ["Some of these results are doubtful; see the notes after them."], "at_300_k_w_per_m_k": 0.801, "along_x_y_and_z_at_300_k_w_per_m_k": [0.776, 0.758, 0.869], "by_temperature_w_per_m_k": {"100 K": 0.363, "150 K": 0.52, "200 K": 0.641, "250 K": 0.733, "300 K": 0.801, "400 K": 0.891, "500 K": 0.943, "600 K": 0.976}, "notes_on_the_results": {"cautions": ["In this cell, some interpolated modes away from Γ are imaginary, and are left out."]}}, "dielectric_response": {"method": "Perturbation theory in r²SCAN+rVV10 by our DFT code, on a shifted 2×2×2 mesh, with the ions' part from the harmonic modes at Γ. One soft mode can dominate that part in a cell.", "known_error": "These weren't themselves checked against measurements. In 356 oxide cells both constants were a median 2% above those of a method in VASP, whose static constant erred by about 25% against measured oxides. That one was 1.6 to 1.8 times too high for five of nine films with much La or Zr, and only 0.4 to 0.6 of the four highest measured constants, those of Nb₂O₅, SrTa₂O₆, LaLuO₃ and a bismuth borate.", "electronic_dielectric_constant": 3.49, "static_dielectric_constant": 15.0, "mean_born_charges_e": {"Al": 2.99, "Hf": 4.69, "O": -2.11, "Si": 3.44}}, "run_times": ["r²SCAN+rVV10 relaxation, perturbation theory with a field and Allen–Feldman sums in our DFT code (100 atoms): 634 s on 16 vCPUs (AMD EPYC)."]}